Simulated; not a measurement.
{"formula": "FeAlO3", "space_group": "Pnma", "property": "band gap", "method": {"name": "HSE06, without phonons or spin–orbit coupling", "program": "dft", "known_error": "In our tests on 44 magnetic insulators of 3d metals, HSE06 missed the measured gap, mostly an edge of absorption, by 0.7 eV on average, and was usually too wide."}, "notes": ["Excitations within a partly filled d shell can absorb light far below this gap.", "Coordinates of k are in the reciprocal axes of the conventional cell.", "The remaining notes are on the crystal's structure and ground state.", "r²SCAN+U can choose the wrong magnetic order, or give one to a crystal that really has none."], "structure": {"cell": {"a": 5.071, "b": 7.271, "c": 4.814}, "sites": [["Fe", "4c", 0.0635, 0.25, 0.4754], ["Al", "4a", 0, 0, 0], ["O", "4c", 0.4379, 0.25, 0.639], ["O", "8d", 0.1942, 0.572, 0.6907]], "relaxed_in": "r²SCAN+U (U = 2.5 eV on Fe)", "starting_structure": "a calculated one from the Alexandria database"}, "values": {"band_gap_eV": 3.74, "gap_type": "direct", "valence_top_at": "zone-boundary point k = (0.5, 0, 0)", "conduction_bottom_at": "zone-boundary point k = (0.5, 0, 0)", "least_direct_gap_eV": 3.74, "sizes_of_the_largest_moments_within_atomic_spheres_μB": {"Fe": 3.96}}, "ground_state": {"method": "r²SCAN+U", "program": "dft", "energy_above_hull_meV_per_atom": 74, "band_gap_eV": 2.65, "magnetic_order": "antiferromagnetic"}, "notes_on_the_results": {"notes": ["The remaining notes are on the crystal's structure and ground state.", "Another structure of this formula, one from the Materials Project in space group Pna2_1, lies 53 meV per atom below the crystal."]}, "run_times": {"this_property": ["HSE06 single point with band energies (20 atoms, 54 k-points, bands at 9 k-points, spin-polarised): 41 s on 16 vCPUs (AMD EPYC)."]}}